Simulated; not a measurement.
{"film": "amorphous In–Ga oxide (In:Ga = 1:5)", "defect": "one added H", "series": "Added H atoms in amorphous In–Ga oxide (In:Ga = 1:5), from site to site", "method": "Plane-wave PAW DFT in our DFT code, at the one k-point (¼, ¼, ¼) and at the film's own fixed lattice. r²SCAN found the structures, with the middle of a smooth cutoff at 330 eV in the searches and then at 540 eV. HSE06, DD-PBE0 and HISS are single points at those structures, at 510 eV. DD-PBE0 has 1/ε∞ = 0.298 of exact exchange, by the film's calculated ε∞, and HISS is a double range-separated hybrid. An even number of electrons was relaxed without spin, and then tested for a lower magnetic state in r²SCAN, but in the hybrids only at saddles with a narrow gap. \"HSE06, relaxed\" is no single point, but has each structure converged again in HSE06. At each charge DFT relaxed starting structures about the site, and for a full shell that stayed there a learned potential proposed more. The lowest form at the site was taken, which needn't be the lowest in the cell. Where hops were searched, it then settled, step by step, into any lower minimum that it reaches with its electrons kept, either over less than 0.2 eV or, if that minimum is no hop away, by a way no higher than its lowest hop. Values are for the settled form unless they say otherwise. H was searched throughout one sphere, of radius 3.5 Å about an O, so its forms lie at different places. At +1 it's a hydroxyl. At −1 it was searched as H⁻ on metal, and separately as a hydroxyl beside two electrons that metals trap within 4.2 Å of the H, and a level takes the lower of those in each method unless it says otherwise. That second search mostly began by drawing two metals together as the O between them made way. It had no learned potential, hops or settling, so how fast its form arises is unknown, and charge 0 wasn't started from it. A hop moves an O or H by over 1.5 Å to another site, or changes what an H is bonded to. It keeps any trapped electrons at every minimum and saddle on its way, and in r²SCAN has a barrier back of at least 0.15 eV. Its barrier is r²SCAN's highest saddle over the start, with no zero-point energy or correction for images. Where it has several, those within 0.1 eV of that one were tested too, and some lower ones, as where its prefactor is large. Its rate adds the waiting time over any of them that lengthens the wait by a quarter or more in some method. An untested one may still be the slowest. A rate is along that one way, and counts no time in any minimum but the start. A hop's end may fall further. A single hop may be undone, so these aren't the activation energies of diffusion. Climbing-image nudged elastic bands (NEBs) ran towards the likeliest neighbouring minima. A saddle was sought at each hump, and any that converged was relaxed down both sides, until saddles, or NEBs with no hump, joined the two ends, or a few rounds had run. The lowest hops found are given, with each sort of end in turn. Rates are from harmonic transition-state theory with quantum modes and no thermal expansion, times Skodje and Truhlar's tunnelling factor for a parabolic barrier. A prefactor is one saddle's rate divided by exp(−barrier/kT), so it includes the zero-point energy, which the barrier leaves out. Every method's rate has r²SCAN's prefactor, in which any other mode within 15 cm⁻¹ of zero counts as 15. The modes are the whole cell's, at the lower cutoff. Structures and charges are r²SCAN's. In, Ga and Zn count as bonded to O within 2.65, 2.35 and 2.5 Å, and to H within 2.45, 2.2 and 2.25. A bond to O is broken or made if it passes that by 0.15 Å on both sides. Coordinates are in Å from the O, the vacant site, the H or the middle of two H.", "film's_making": "The film is modelled by 8 cubic, periodic and stoichiometric cells of 180 atoms, with no surface and no hydrogen of their own. A learned potential cooled each from a melt, at 10 K/ps from 1,900 to 700 K, at no pressure. r²SCAN relaxed the cells to zero pressure, though a cube keeps a shear stress of about 1 GPa, and aged them: it put a vacancy (neutral, and +2) or a proton at each O, or a hydride beside each metal atom, relaxed, undid that and relaxed again, and kept any form that was over 0.04 eV lower with no O–O or metal–metal bond. A wider search can still find lower ones. A sputtered or ALD film isn't made so, and its structure may differ.", "known_errors": "At 34 sites r²SCAN's search was repeated with twice the effort and another seed. Of their 50 lowest barriers, 37 stayed within 0.05 eV. The rest moved by a median of 24%, and three several-fold, mostly as the defect began in another form. At the full cutoff and with opposite finite differences, 12 hops' r²SCAN prefactors moved by 0.08 of a decade (root mean square; 20%), but the harmonic approximation itself wasn't tested. Converged again in cells eight times as large, in r²SCAN at the lower cutoff, 61 barriers moved by 0.10 eV (root mean square; 12% of their mean), and most where the defect rearranges the film widely. Nine more had saddles whose filled level lay over r²SCAN's conduction edge or within 0.3 eV of it, and at least four of those ionised. Even with their electrons kept at the defect, the nine fell by 25% on average (17% in HSE06 at those structures), and two by over 75%. At the same structures, 31 r²SCAN barriers differed in VASP by 0.05 eV (root mean square; 6%). Against the RPA at the same structures, 36 barriers of defects with H were on average 12% lower in r²SCAN, and 7 to 8% in HSE06 and DD-PBE0, while HISS's scattered by 12%. For 24 of bare vacancies, the root mean square difference was 5% in HSE06 and DD-PBE0, 10% in r²SCAN and 14% in HISS. ", "lab_check": "We found no measurement of single hops in a film, or of H⁻'s, so only H⁺'s long-range diffusion was tested. For H⁺ in crystalline In₂O₃, HSE06's diffusivity at 450 °C was 6 times the measured one, within our bar of 30 times, but its activation energy was 44% (0.21 eV) too high, which misses our bar of 25%. In amorphous InGaZnO₄, HSE06's diffusivity (a geometric mean of eight cells) was off from four measured ones by a factor of 12 (from the logarithms' root mean square), within the bar of 30, being about 12 times too low at 100 °C and 19 times too high at 400. Its activation energy was 54% (0.44 eV) over the slope through those four, which misses the bar of 25%, and the other methods' were 46 to 68% over. The search was widened after the first comparison, in which HSE06 had a factor of 14 and 61%. The four are from one study, by way of a later paper's figure, of films rich in H whose ratio we took to be 1:1:1, and don't lie on one line: deuterium's slope up to 200 °C is 0.89 eV, and H's from 300 °C is 1.29. In crystalline ZnO, where we set no bar as measured slopes disagree, HSE06's diffusivity at 300 °C was about 85 times two measured ones, which traps may lower. Models of films' anneals and transistors' drift that were built on like calculations have missed their tests against measurements.", "cell": {"atoms": "In12 Ga60 O108", "side_Å": 12.94, "film's_density_g/cm³": 5.5}, "site": "cell 7, site 94, an O that was chosen at random, apart from its cell's others", "charges": [{"charge": "+1", "start": {"hydrogen_is": "a hydroxyl", "hydrogen": [{"nearest_O_Å": 0.98, "next_O_Å": 1.73, "between_those_O_Å": 2.7, "nearest_O's_metals": "Ga at 2.10 Å (6 O), In at 2.13 Å (6 O), In at 2.33 Å (5 O)", "Bader_charge_e": 0.59}]}, "search": "17 relaxations at neighbouring places, 26 NEBs and 31 saddles", "hops": [{"hop": "the proton moves to another O", "saddles_on_the_way": 1, "H_moves_Å": [2.73], "film's_change": {"furthest_move": "O by 0.51 Å", "move_over_0.5_Å": "1 O", "bonds_broken": "3 Ga–O"}, "saddle": {"its_unstable_mode_moves_most": "H", "hydrogen": [{"nearest_O_Å": 1.18, "next_O_Å": 1.29, "between_those_O_Å": 2.4, "nearest_O's_metals": "Ga at 1.91 Å (5 O), Ga at 2.08 Å (6 O), Ga at 2.13 Å (5 O)", "Bader_charge_e": 0.59}], "imaginary_wavenumber_cm⁻¹": 1000}, "end": {"hydrogen_is": "a hydroxyl", "hydrogen": [{"nearest_O_Å": 0.984, "next_O_Å": 1.71, "between_those_O_Å": 2.62, "nearest_O's_metals": "Ga at 1.91 Å (6 O), Ga at 2.00 Å (6 O)", "Bader_charge_e": 0.6}]}, "end_over_the_start_eV": {"r²SCAN": 0.37, "HSE06": 0.33, "DD-PBE0": 0.28, "HISS": 0.18, "HSE06, relaxed": 0.34}, "barrier_eV": {"r²SCAN": 0.73, "HSE06": 0.75, "DD-PBE0": 0.76, "HISS": 0.75, "HSE06, relaxed": 0.76}, "barrier's_range_across_methods": {"eV": 0.02, "percent_of_their_mean": 3}, "zero-point_change_eV": -0.13, "rates": {"100 °C": {"prefactor_THz": 1100.0, "log10_of_the_rate_per_second": {"r²SCAN": 5.1, "HSE06": 4.9, "DD-PBE0": 4.9, "HISS": 5.0, "HSE06, relaxed": 4.8}, "range_in_decades": 0.3, "H's_rate_over_D's": 5.1}, "250 °C": {"prefactor_THz": 300.0, "log10_of_the_rate_per_second": {"r²SCAN": 7.4, "HSE06": 7.3, "DD-PBE0": 7.2, "HISS": 7.3, "HSE06, relaxed": 7.2}, "range_in_decades": 0.2, "H's_rate_over_D's": 3.1}, "400 °C": {"prefactor_THz": 160.0, "log10_of_the_rate_per_second": {"r²SCAN": 8.7, "HSE06": 8.6, "DD-PBE0": 8.5, "HISS": 8.6, "HSE06, relaxed": 8.5}, "range_in_decades": 0.2, "H's_rate_over_D's": 2.4}}}, {"hop": "the proton moves to another O", "saddles_on_the_way": 1, "H_moves_Å": [1.6], "film's_change": {"furthest_move": "In by 0.28 Å"}, "saddle": {"its_unstable_mode_moves_most": "H", "hydrogen": [{"nearest_O_Å": 1.131, "next_O_Å": 1.34, "between_those_O_Å": 2.4, "nearest_O's_metals": "Ga at 1.90 Å (4 O), Ga at 2.15 Å (5 O), In at 2.20 Å (5 O)", "Bader_charge_e": 0.6}], "atoms_within_3.5_Å_of_the_moving_H_xyz": "H 0.00 0.00 0.00; O -0.89 0.70 -0.01; O 0.92 -0.72 0.66; In 0.41 1.21 1.69; Ga -1.92 -0.87 -0.31; O -0.61 -1.27 -1.70; O 1.58 0.73 -1.82; O -1.58 -1.97 1.10; Ga 0.08 -1.79 2.14; Ga 0.08 0.10 -2.79; In 2.62 -0.89 -0.53; O 2.20 1.80 0.79; Ga 1.62 2.42 -0.85; O -0.45 -0.11 3.04; Ga -1.62 2.44 -1.03; O -1.01 1.57 -2.61; O -0.01 3.19 -0.47", "imaginary_wavenumber_cm⁻¹": 659}, "end": {"hydrogen_is": "a hydroxyl", "hydrogen": [{"nearest_O_Å": 0.975, "next_O_Å": 2.11, "between_those_O_Å": 2.63, "nearest_O's_metals": "Ga at 1.95 Å (4 O), Ga at 2.12 Å (5 O), In at 2.24 Å (5 O)", "Bader_charge_e": 0.58}]}, "end_over_the_start_eV": {"r²SCAN": 0.58, "HSE06": 0.61, "DD-PBE0": 0.61, "HISS": 0.65}, "barrier_eV": {"r²SCAN": 0.76, "HSE06": 0.79, "DD-PBE0": 0.82, "HISS": 0.88, "HSE06, relaxed": 0.8}, "barrier's_range_across_methods": {"eV": 0.12, "percent_of_their_mean": 15}, "zero-point_change_eV": -0.12, "rates": {"100 °C": {"prefactor_THz": 260.0, "log10_of_the_rate_per_second": {"r²SCAN": 4.2, "HSE06": 3.7, "DD-PBE0": 3.4, "HISS": 2.5, "HSE06, relaxed": 3.7}, "range_in_decades": 1.7, "H's_rate_over_D's": 3.3}, "250 °C": {"prefactor_THz": 96.0, "log10_of_the_rate_per_second": {"r²SCAN": 6.7, "HSE06": 6.3, "DD-PBE0": 6.1, "HISS": 5.5, "HSE06, relaxed": 6.3}, "range_in_decades": 1.2, "H's_rate_over_D's": 2.4}, "400 °C": {"prefactor_THz": 58.0, "log10_of_the_rate_per_second": {"r²SCAN": 8.1, "HSE06": 7.8, "DD-PBE0": 7.6, "HISS": 7.1, "HSE06, relaxed": 7.8}, "range_in_decades": 0.9, "H's_rate_over_D's": 2.0}}, "notes": ["At the end, relaxing in HSE06 led to another structure, with a move of 0.6 Å, so that has no value."]}, {"hop": "the proton moves to another O", "saddles_on_the_way": 2, "H_moves_Å": [3.27], "film's_change": {"furthest_move": "In by 0.25 Å"}, "saddle": {"its_unstable_mode_moves_most": "H", "hydrogen": [{"nearest_O_Å": 1.165, "next_O_Å": 1.3, "between_those_O_Å": 2.4, "nearest_O's_metals": "Ga at 1.90 Å (4 O), Ga at 2.06 Å (5 O), In at 2.26 Å (5 O)", "Bader_charge_e": 0.61}], "atoms_within_3.5_Å_of_the_moving_H_xyz": "H 0.00 0.00 0.00; O 0.13 1.15 -0.14; O -0.66 -1.12 -0.08; In -2.00 0.72 0.50; In 0.72 -1.61 -1.59; Ga -0.36 1.79 -1.86; O -0.31 0.11 -2.80; O 2.53 -1.16 -0.72; Ga 1.17 2.72 0.67; Ga -1.78 -2.29 1.17; O -2.42 -0.64 2.02; O -3.11 0.24 -1.12; O -0.20 -2.45 2.28; O 0.84 2.20 2.43; O 2.66 0.06 2.09; O 2.73 2.16 -0.21", "imaginary_wavenumber_cm⁻¹": 939}, "end": {"hydrogen_is": "a hydroxyl", "hydrogen": [{"nearest_O_Å": 0.976, "next_O_Å": 2.19, "between_those_O_Å": 3.15, "nearest_O's_metals": "Ga at 1.94 Å (4 O), Ga at 2.09 Å (5 O), In at 2.27 Å (5 O)", "Bader_charge_e": 0.6}]}, "end_over_the_start_eV": {"r²SCAN": 0.41, "HSE06": 0.43, "DD-PBE0": 0.42, "HISS": 0.4, "HSE06, relaxed": 0.43}, "barrier_eV": {"r²SCAN": 0.78, "HSE06": 0.85, "DD-PBE0": 0.9, "HISS": 1.0, "HSE06, relaxed": 0.85}, "barrier's_range_across_methods": {"eV": 0.22, "percent_of_their_mean": 25}, "zero-point_change_eV": -0.16, "rates": {"100 °C": {"prefactor_THz": 1100.0, "log10_of_the_rate_per_second": {"r²SCAN": 4.5, "HSE06": 3.6, "DD-PBE0": 3.0, "HISS": 1.5, "HSE06, relaxed": 3.6}, "range_in_decades": 3.0, "H's_rate_over_D's": 5.0}, "250 °C": {"prefactor_THz": 270.0, "log10_of_the_rate_per_second": {"r²SCAN": 6.9, "HSE06": 6.3, "DD-PBE0": 5.8, "HISS": 4.8, "HSE06, relaxed": 6.2}, "range_in_decades": 2.1, "H's_rate_over_D's": 3.0}, "400 °C": {"prefactor_THz": 130.0, "log10_of_the_rate_per_second": {"r²SCAN": 8.3, "HSE06": 7.8, "DD-PBE0": 7.4, "HISS": 6.6, "HSE06, relaxed": 7.8}, "range_in_decades": 1.7, "H's_rate_over_D's": 2.4}}}]}, {"charge": "−1", "start": {"hydrogen_is": "H on metal", "hydrogen": [{"nearest_O_Å": 2.262, "its_metals": "Ga at 1.58 Å (4 O), Ga at 1.93 Å (4 O)", "Bader_charge_e": -0.43}]}, "search": "22 relaxations at neighbouring places, 14 NEBs and 21 saddles", "ionising": "It can give electrons to the conduction band, as it becomes a hydroxyl. In r²SCAN the lowest such way found has its top 1.25 eV over the start. That is only an upper bound, and has no rate, since the band lies well over its true edge at this k-point.", "hops": [{"hop": "from H on metal to a hydroxyl", "saddles_on_the_way": 2, "H_moves_Å": [1.95], "film's_change": {"furthest_move": "O by 0.94 Å", "move_over_0.5_Å": "1 O", "bonds_broken": "1 Ga–O", "bonds_made": "1 In–O and 1 Ga–O"}, "saddle": {"its_unstable_mode_moves_most": "H", "hydrogen": [{"nearest_O_Å": 1.364, "next_O_Å": 2.47, "between_those_O_Å": 2.71, "nearest_O's_metals": "Ga at 2.04 Å (6 O), In at 2.12 Å (6 O), In at 2.23 Å (5 O)", "its_metals": "Ga at 1.73 Å (3 O), In at 2.42 Å (6 O)", "Bader_charge_e": 0.08}], "atoms_within_3.5_Å_of_the_moving_H_xyz": "H 0.00 0.00 0.00; O 0.53 0.77 0.99; Ga -0.05 -1.06 -1.37; In 2.27 0.82 -0.22; Ga -2.19 1.03 0.10; O -1.95 -0.19 1.50; Ga -0.29 -0.18 2.60; O 0.42 -1.87 1.93; O 1.94 -0.82 -1.77; O -1.88 1.00 -1.76; O 1.14 2.29 -1.57; O -1.45 2.66 0.39; O 0.33 -2.91 -0.91; Ga -0.51 1.87 -2.64; Ga -0.50 -3.14 0.97; In -0.02 2.75 1.87; O 2.98 -1.28 0.81; O -0.86 -1.42 -3.06", "imaginary_wavenumber_cm⁻¹": 1048}, "end": {"hydrogen_is": "a hydroxyl", "hydrogen": [{"nearest_O_Å": 0.995, "next_O_Å": 2.38, "between_those_O_Å": 2.79, "nearest_O's_metals": "Ga at 2.13 Å (6 O), In at 2.17 Å (6 O), In at 2.28 Å (5 O)", "Bader_charge_e": 0.49}], "trapped_electrons": {"of_the_highest_filled_level": "Ga with 3 O has 32% (and gains 0.99 e)"}}, "end_over_the_start_eV": {"r²SCAN": 0.29, "HSE06": 0.36, "DD-PBE0": 0.45, "HISS": 0.66, "HSE06, relaxed": 0.32}, "barrier_eV": {"r²SCAN": 0.67, "HSE06": 0.82, "DD-PBE0": 0.92, "HISS": 1.11, "HSE06, relaxed": 0.83}, "barrier's_range_across_methods": {"eV": 0.44, "percent_of_their_mean": 51}, "zero-point_change_eV": -0.15, "rates": {"100 °C": {"prefactor_THz": 20000.0, "log10_of_the_rate_per_second": {"r²SCAN": 7.3, "HSE06": 5.2, "DD-PBE0": 3.9, "HISS": 1.3, "HSE06, relaxed": 5.1}, "range_in_decades": 6.0, "H's_rate_over_D's": 3.4}, "250 °C": {"prefactor_THz": 5600.0, "log10_of_the_rate_per_second": {"r²SCAN": 9.3, "HSE06": 7.8, "DD-PBE0": 6.9, "HISS": 5.0, "HSE06, relaxed": 7.8}, "range_in_decades": 4.3, "H's_rate_over_D's": 2.2}, "400 °C": {"prefactor_THz": 3200.0, "log10_of_the_rate_per_second": {"r²SCAN": 10.5, "HSE06": 9.3, "DD-PBE0": 8.6, "HISS": 7.2, "HSE06, relaxed": 9.3}, "range_in_decades": 3.3, "H's_rate_over_D's": 1.9}}, "notes": ["Its prefactor is unusually large, as the modes are much softer at the saddle. The harmonic rate may be too high, or another of its saddles may limit it."]}, {"hop": "H moves among the metals", "saddles_on_the_way": 1, "H_moves_Å": [3.87], "film's_change": {"furthest_move": "O by 0.73 Å", "move_over_0.5_Å": "1 O"}, "saddle": {"its_unstable_mode_moves_most": "H", "hydrogen": [{"nearest_O_Å": 2.137, "its_metals": "Ga at 1.58 Å (3 O)", "Bader_charge_e": -0.43}], "atoms_within_3.5_Å_of_the_moving_H_xyz": "H 0.00 0.00 0.00; Ga -0.04 1.34 0.83; O -1.71 -0.52 -1.18; Ga -1.70 -1.43 0.46; O 2.01 1.01 -0.37; O 0.16 0.43 2.43; Ga 2.20 -0.62 -1.13; O -1.89 1.75 0.63; O -0.33 -2.50 1.15; Ga -0.71 -0.69 -2.72; O 1.15 -0.74 -2.64; In -2.30 1.59 -1.46; O 0.70 3.02 1.00; O 2.32 -2.30 -0.35; O -2.38 -0.82 2.13; Ga 1.52 -2.56 1.61", "imaginary_wavenumber_cm⁻¹": 146}, "end": {"hydrogen_is": "H on metal", "hydrogen": [{"nearest_O_Å": 2.36, "its_metals": "Ga at 1.75 Å (4 O), In at 1.97 Å (5 O)", "Bader_charge_e": -0.48}]}, "end_over_the_start_eV": {"r²SCAN": 0.37, "HSE06": 0.42, "DD-PBE0": 0.44, "HISS": 0.5, "HSE06, relaxed": 0.42}, "barrier's_range_across_methods": {"eV": 0.11, "percent_of_their_mean": 6}, "zero-point_change_eV": -0.04, "rates": {"100 °C": {"prefactor_THz": 33.0, "log10_of_the_rate_per_second": {"r²SCAN": -8.5, "HSE06": -8.8, "DD-PBE0": -9.1, "HISS": -10.0, "HSE06, relaxed": -9.0}, "range_in_decades": 1.4, "H's_rate_over_D's": 1.2}, "250 °C": {"prefactor_THz": 27.0, "log10_of_the_rate_per_second": {"r²SCAN": -2.3, "HSE06": -2.5, "DD-PBE0": -2.7, "HISS": -3.3, "HSE06, relaxed": -2.6}, "range_in_decades": 1.0, "H's_rate_over_D's": 1.2}, "400 °C": {"prefactor_THz": 25.0, "log10_of_the_rate_per_second": {"r²SCAN": 1.2, "HSE06": 1.0, "DD-PBE0": 0.8, "HISS": 0.4, "HSE06, relaxed": 0.9}, "range_in_decades": 0.8, "H's_rate_over_D's": 1.1}}}]}], "note_on_the_runs": "A run of rough relaxations has up to four, with the time of all and the steps of the longest.", "run_times": ["rough r²SCAN relaxations of a search, in our DFT code, 11 runs (181 atoms): 305 to 1,069 s each on 4 vCPUs (AMD EPYC, Intel Xeon).", "rough r²SCAN bands, with their saddles and descents, in our DFT code, 40 runs (181 atoms): 270 to 6,639 s each on 4 vCPUs (AMD EPYC, Intel Xeon).", "r²SCAN saddle search and single point, in our DFT code, 6 runs (181 atoms): 205 to 871 s each on 8 vCPUs (AMD EPYC, Intel Xeon).", "single points in HSE06, DD-PBE0, HISS, with the search for lower states, in our DFT code, 10 runs (181 atoms): 41 to 63 s each on one H100.", "HSE06 saddle search and single point, in our DFT code, 5 runs (181 atoms): 32 to 37 s each on one H100.", "r²SCAN relaxation and single point, in our DFT code, 5 runs (181 atoms): 181 to 904 s each on 8 vCPUs (AMD EPYC, Intel Xeon).", "HSE06 relaxation and single point, in our DFT code, 5 runs (181 atoms): 25 to 34 s each on one H100.", "the whole cell's rough r²SCAN force constants, by finite differences, in our DFT code, 7 runs (181 atoms): 214 to 257 s each on one H100."]}